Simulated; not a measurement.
{"formula": "La8Co3Ir", "space_group": "Cm", "property": "Bader charges", "method": {"name": "r²SCAN, with Bader's analysis of the density", "program": "our DFT code", "known_error": "In our tests on over 100 crystals, our DFT code's and VASP's mean charges of an element differed by 0.01 e in the median, and by about 0.3 e at most, in perchlorates, where our DFT code's match a calculation with all the electrons."}, "notes": ["Sites are numbered by element in the order of the structure's list, and are given only where an element's atoms differ by 0.05 e or more.", "A Bader charge is not an oxidation state: in a salt it's usually smaller, and in an alloy it also counts how the atoms share the space.", "Our own script averages the atoms' charges, and gives any maximum of the density on a bond between two like atoms of a non-metal or metalloid to those atoms.", "Electrons between the atoms, as in an electride, count as an atom's unless the density has a maximum there.", "The values leave out spin–orbit coupling.", "The remaining notes are on the crystal's structure and ground state.", "r²SCAN puts the magnetic metals Cr, Fe and Co too low in energy beside many of their compounds, so one that has been made can seem unstable, most of all where that element is among its competing phases."], "structure": {"cell": {"a": 16.863, "b": 5.615, "c": 8.975, "beta": 108.25}, "sites": [["La", "2a", 0, 0, 0], ["La", "2a", 0.1005, 0, 0.6708], ["La", "2a", 0.2051, 0, 0.3636], ["La", "2a", 0.306, 0, 0.0082], ["La", "2a", 0.4304, 0, 0.6865], ["La", "2a", 0.5381, 0, 0.318], ["La", "2a", 0.7766, 0, 0.7061], ["La", "2a", 0.8853, 0, 0.3492], ["Co", "2a", 0.056, 0, 0.3196], ["Co", "2a", 0.2605, 0, 0.7195], ["Co", "2a", 0.952, 0, 0.7209], ["Ir", "2a", 0.3676, 0, 0.3311]], "relaxed_in": "r²SCAN", "starting_structure": "a calculated one from the Alexandria database"}, "values": {"mean_charges_e": {"La": 0.81, "Co": -1.5, "Ir": -2.01}, "charges_of_unlike_sites_e": {"La1": 0.58, "La2": 0.8, "La3": 0.88, "La4": 0.67, "La5": 1.04, "La6": 0.76, "La7": 0.61, "La8": 1.16, "Co1": -1.53, "Co2": -1.51, "Co3": -1.45}, "mean_basin_volumes_Å3": {"La": 36.0, "Co": 26.7, "Ir": 35.5}}, "ground_state": {"method": "r²SCAN", "program": "our DFT code", "energy_above_hull_meV_per_atom": 146, "magnetic_order": "none"}, "run_times": {"this_property": ["Our DFT code, r²SCAN single point with Bader charges (12 atoms, 225 k-points): 65 s on 16 vCPUs (Intel Xeon)."]}}